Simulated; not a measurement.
{"formula": "Ba2Mg17", "space_group": "R-3m", "property": "surface energy and work function", "of": {"face": "(0 1 -1 2)", "terminations": ["2 Mg, with Ba at 1.05 Å beneath it as cut", "Ba, with Mg at 0.08 Å beneath it as cut"]}, "method": {"name": "r²SCAN on a slab", "program": "dft", "known_error": "In our r²SCAN tests, work functions were 0.2 eV too low on average and up to 0.7 (37 faces of 16 crystals), and five elements' mean surface energies within 21% of measurement; compounds' are untested."}, "notes": ["The surface stress is rough: in our test on one face of a metal, it went from 0.8 to 1.9 N/m with the mesh and the thickness.", "The cut breaks 23.5 Mg–Mg (3.04 to 3.31 Å) and 16.4 Ba–Mg (3.74 to 4.07 Å) bonds per nm², for the two new faces together.", "The slab's two sides differ, so its energy and stress are their means, and any pair of numbers is in the order of the terminations.", "The slab is bare and stoichiometric. A learned potential (PET-OMat) chose its cut and starting positions, from which r²SCAN relaxed it, with its middle held. A reconstruction may have been missed, and no other thickness was tried."], "values": {"mean_surface_energy_J_per_m2": 0.76, "work_function_eV": [3.29, 3.07], "mean_tensile_surface_stress_averaged_over_directions_N_per_m": 0.1, "outer_atoms_move_out_from_slab_middle_A": [{"Mg": -0.09}, {"Ba": -0.1}]}, "structure": {"cell": {"a": 10.623, "c": 15.527}, "sites": [["Ba", "6c", 0, 0, 0.3388], ["Mg", "6c", 0, 0, 0.0976], ["Mg", "9d", 0.5, 0, 0.5], ["Mg", "18f", 0.2916, 0, 0], ["Mg", "18h", 0.1661, 0.8339, 0.1798]], "relaxed_in": "r²SCAN", "starting_structure": "a calculated one from the Materials Project", "slab": {"atoms": 38, "thickness_A": 11.9, "surface_cell": {"a": 8.03, "b": 10.62, "gamma": 90.0}}}, "ground_state": {"method": "r²SCAN", "program": "dft", "energy_above_hull_meV_per_atom": 0, "magnetic_order": "none"}, "notes_on_the_results": {"notes": ["Another cut of this face gives 0.77 J/m²."]}, "run_times": {"this_property": ["The learned potential PET-OMat, first guess at the structure, which DFT may not use (19 atoms): 12 s on 4 vCPUs (Intel Xeon).", "The learned potential PET-OMat, screening and relaxations of candidate slabs, 3 runs (at most 112 atoms): from 59 s (1 face) to 2.6 min (12 faces) on 16 vCPUs (AMD EPYC), summing to 4.9 min.", "r²SCAN relaxation in a fixed cell, 6 runs (cell with vacuum, 4 steps): from 29 s (38 atoms, 25 k-points) to 89 s (76 atoms, 15 k-points) on 16 vCPUs, summing to 5.4 min.", "r²SCAN single point, 10 runs: from 30 s (38 atoms, 42 k-points, cell with vacuum) to 2.5 min (76 atoms, 28 k-points, cell with vacuum) on 16 vCPUs, summing to 14 min.", "Together these used 6.4 vCPU-hours.", "These runs were for 6 cuts of its faces together."]}}